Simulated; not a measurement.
{"formula": "Li3Sr3Ni4N4", "space_group": "Immm", "property": "plasma frequency and Fermi velocity", "method": {"name": "r²SCAN", "program": "The DFT code and BoltzTraP2 26.3.1", "known_error": "In our tests on 28 metals, its plasma frequencies missed the measured ones by 13% in the median and were mostly too high, most of all in the magnets Fe and FeSn, at 1.7 and 2.6 times the measured."}, "notes": ["BoltzTraP2 interpolated the bands from 2815 irreducible k-points. The sums over the Fermi surface are at 300 K, without spin–orbit coupling. The plasma frequency is Drude's, unscreened. All electrons are taken to have one mean free path λ, which isn't calculated. Correlations that make electrons heavier are left out.", "These are the figures of the magnetic order that is given, and can change much with that order."], "caution": "Some of these results are doubtful; see the notes after them.", "structure": {"cell": {"a": 4.014, "b": 6.988, "c": 16.68}, "sites": [["Li", "2a", 0, 0, 0], ["Li", "4j", 0.5, 0, 0.1159], ["Sr", "2c", 0.5, 0.5, 0], ["Sr", "4i", 0, 0, 0.2817], ["Ni", "8l", 0, 0.2502, 0.1196], ["N", "4i", 0, 0, 0.12], ["N", "4j", 0.5, 0, 0.3836]], "relaxed_in": "r²SCAN", "starting_structure": "a calculated one from the Materials Project"}, "values": {"plasma_frequency_eV": 2.67, "rms_fermi_velocity_1e5_m_per_s": 3.36, "resistivity_times_mean_free_path_1e-16_ohm_m2": 24.9, "lowest_plasma_frequency_eV": 0.48, "highest_plasma_frequency_eV": 4.51, "resistivity_times_mean_free_path_along_best_axis_1e-16_ohm_m2": 8.84, "resistivity_times_mean_free_path_along_worst_axis_1e-16_ohm_m2": 529}, "ground_state": {"method": "r²SCAN", "program": "dft", "energy_above_hull_meV_per_atom": 0, "magnetic_order": "antiferromagnetic", "kind_of_order_is_decided_in_this_method": false}, "notes_on_the_results": {"notes": ["The plasma frequency is 4.51 eV along b, 0.94 along a and 0.48 along c, with a root mean square of 2.67. On their own k-mesh, these sums have 0.40 states per eV and atom at the Fermi level.", "The resistivity times λ is 8.84 × 10⁻¹⁶ Ω m² along b, 176 along a and 529 along c, with a harmonic mean of 24.9.", "Its free electrons move almost only along one direction. Such a metal often opens a gap by a Peierls distortion, which needs a larger cell or less symmetry than the relaxation allows.", "The remaining notes are on the crystal's structure and ground state.", "The magnetic order is undecided, since the lowest states are too close to rank with confidence. DFT often gives a metal weak moments that the real one lacks, so this one's may not be real."]}, "run_times": {"this_property": ["r²SCAN single point with band energies, 19 runs (28 atoms, 216 k-points, spin-polarised): from 64 s (bands at 62 k-points) to 2.6 min (bands at 320 k-points) on 16 vCPUs (AMD EPYC), summing to 41 min.", "BoltzTraP2, band interpolation and Boltzmann transport, 5 runs (28 atoms, 18 bands): from 4 s (62 irreducible k-points) to 55 s (2,815 irreducible k-points) on 4 vCPUs (AMD EPYC), summing to 80 s.", "Together these used 11 vCPU-hours."]}}